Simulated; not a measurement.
{"film": "amorphous Ga₂O₃", "guest": "Tl", "method": "Plane-wave PAW DFT in our DFT code, at Γ, in fixed periodic cells with one added atom of the guest. Many starts were proposed by a learned potential, and r²SCAN found every structure here, with a cutoff of 330 eV, coarse grids and a held total spin. Energies are single points at those structures, with a free spin and the program's search for lower electronic states, in r²SCAN, r²SCAN+rVV10 and PBEsol at 570 eV, and in HSE06 and DD-PBE0 at 510 eV. (The cutoffs are smooth, and the program's warnings quote their upper ends, 10% higher.) Another method may prefer another site, spin or path than r²SCAN's. DD-PBE0 is PBE0 with 1/ε∞ of exact exchange, here 0.29. A full shell with a wide gap was tested for a magnetic state only in r²SCAN. There is no spin–orbit coupling, and no thermal or zero-point term. A cell's highest filled and lowest empty Kohn–Sham levels are given where they lie at the guest, shifted for its images, which can put them outside the gap.", "cells": "The film is modelled by 6 periodic cells, with no surface, which were chosen from 8 for a low energy and a wide gap. First the learned potential PET-MAD-S 1.6 quenched them from the melt at a median rate of about 50 K/ps, with springs to keep hot anions from pairing. r²SCAN, in an earlier build of our DFT code, then aged each by keeping whichever of over 100 local disturbances lowered it, and r²SCAN+rVV10 relaxed it to zero stress. This record uses 2 of them.", "check_against_measurements": "We found no measured energy of solution or charge level to check these against. Ten ions' bonds in silica, two silicate glasses and As₂Se₃ were a mean of 3.7% from those in X-ray absorption, and mostly too long, which missed our mark of 3%. The measured ions have compensating charges nearby, which these lack, and six are in a glass of another composition.", "known_errors": "Cells scatter by a median 0.14 eV, and in 10 trials another seed's first search moved the stablest energy by a mean of 0.15 eV (each about 6% of a typical one), and at worst by 0.65 eV. In cells four times as large, 9 energies at charge +1 moved by a mean of 0.02 eV (about 1%), 16 at +2 by 0.10 eV (2%), and 10 at higher charges by 0.25 eV (5%), and at worst by 0.53 eV. About a tenth of charged sites have a potential that is centred away from the guest, and can be further off. VASP's r²SCAN, at the same structures, differed from 21 energies of solution by a mean of 0.04 eV (1.5%). A search twice as hard found a site over 0.1 eV lower for 16 of 81 charges, and ended that much higher for 3. Real films have rarer and deeper sites, and other defects, than a few small cells do, and their density may differ.", "film_alone": {"atoms_in_a_cell": {"Ga": 42, "O": 63}, "density_g_per_cm3": 5.33, "r²SCAN_permittivity_at_Γ_as_a_median_of_three_cells": {"static": 11.27, "optical": 3.47}, "gap_at_Γ_eV": {"r²SCAN": 2.6, "r²SCAN+rVV10": 2.55, "PBEsol": 1.95, "HSE06": 3.78, "DD-PBE0": 4.93}}, "definitions": "An energy of solution is that of moving one atom from its own crystal (hcp Tl, relaxed in each semilocal method on a dense mesh), or from the vacuum, to the lowest site found in a cell. Any electrons go to or from the middle of that method's gap. A real contact sets another Fermi level, and each eV higher adds the charge × 1 eV, so a negative energy needn't mean that the metal dissolves. A charge is the whole cell's, and needn't be the guest's oxidation state. Its images are corrected by Kumagai and Oba's scheme. Charges from 0 to +3 were tried. A learned potential relaxed over 100 starts in a cell, in its voids and its bonds, and at each charge r²SCAN relaxed the lowest few and some others. In cell 1 r²SCAN also started from low sites found there for Pt and Ag. In cell 2 r²SCAN also started from low sites found there for Mn and In. The guest replaces no atom, so a slow reaction with the film could end lower. A charge has values only if r²SCAN leaves no loose electron, hole or spin in the film in at least half of the cells, though the film's own bonds may take up or give a pair of electrons. A level under 0 or over the gap lies in a band. Two of the film's atoms count as bonded up to 0.33 Å over their covalent radii's sum, unless both are Si, Ge, B or P and they share two or more N, O or C neighbours. A bond is listed as broken or made only if their distance also changes by over 0.5 Å, and a metal's contacts with metals, Si or Ge aren't listed.", "stablest_charge_at_mid-gap": {"r²SCAN": "+1", "r²SCAN+rVV10": "+1", "PBEsol": "+1", "HSE06": "+1", "DD-PBE0": "+1"}, "its_mean_energy_of_solution_eV": {"from_its_crystal": {"r²SCAN": -1.01, "r²SCAN+rVV10": -1.3, "PBEsol": -0.99}, "from_the_free_atom": {"r²SCAN": -3.09, "r²SCAN+rVV10": -3.65, "PBEsol": -3.38, "HSE06": -2.79, "DD-PBE0": -2.89}}, "references'_moments_μB": {"the_free_atom": 1.0}, "mean_charge_levels_over_the_valence_edge_eV": {"r²SCAN": {"+3/+1": 0.85}, "r²SCAN+rVV10": {"+3/+1": 0.85}, "PBEsol": {"+3/+1": 0.66}, "HSE06": {"+3/+1": 1.74}, "DD-PBE0": {"+3/+1": 2.4}}, "methods_agree_on": {"the_stablest_charge": true, "the_sign_from_its_crystal": true, "the_sign_from_the_free_atom": true}, "by_charge": {"+1": {"mean_from_its_crystal_eV": {"r²SCAN": -1.01, "r²SCAN+rVV10": -1.3, "PBEsol": -0.99}, "mean_from_the_free_atom_eV": {"r²SCAN": -3.09, "r²SCAN+rVV10": -3.65, "PBEsol": -3.38, "HSE06": -2.79, "DD-PBE0": -2.89}, "r²SCAN_lowest_sites": {"cell 1": {"charge_correction_in_that_eV": 0.16, "film's_bonds_changed": "none", "neighbours_Å": "O 2.60, O 2.68", "guest's_Bader_charge_e": 0.79, "cell's_moment_μB": 0, "highest_filled_level": {"over_the_film's_valence_edge_eV": 0.0, "share_on_the_guest": 0.26}}, "cell 2": {"from_its_crystal_eV": -0.66, "charge_correction_in_that_eV": 0.18, "film's_bonds_changed": "none", "neighbours_Å": "O 2.38, O 2.65, Ga 3.04", "guest's_Bader_charge_e": 0.78, "cell's_moment_μB": 0}}}, "+2": {"mean_from_its_crystal_eV": {"r²SCAN": -0.34, "r²SCAN+rVV10": -0.66, "PBEsol": -0.54}, "mean_from_the_free_atom_eV": {"r²SCAN": -2.42, "r²SCAN+rVV10": -3.01, "PBEsol": -2.92, "HSE06": -2.34, "DD-PBE0": -2.52}, "r²SCAN_lowest_sites": {"cell 1": {"charge_correction_in_that_eV": 0.52, "film's_bonds_changed": {"broken": {"Ga–O": 5}, "made": {"Ga–O": 3}}, "neighbours_Å": "O 2.26, O 2.33, O 2.43, O 2.56, O 2.56", "guest's_Bader_charge_e": 1.2, "cell's_moment_μB": 1.0, "guest's_Hirshfeld_moment_μB": 0.37, "highest_filled_level": {"over_the_film's_valence_edge_eV": 0.55, "share_on_the_guest": 0.34}, "lowest_empty_level": {"over_the_film's_valence_edge_eV": 1.14, "share_on_the_guest": 0.3}}, "cell 2": {"from_its_crystal_eV": -0.27, "charge_correction_in_that_eV": 0.45, "film's_bonds_changed": {"broken": {"Ga–O": 20}, "made": {"Ga–O": 23}}, "neighbours_Å": "O 2.21, O 2.29, O 2.34, O 2.53", "guest's_Bader_charge_e": 1.22, "cell's_moment_μB": 1.0, "guest's_Hirshfeld_moment_μB": 0.3, "highest_filled_level": {"over_the_film's_valence_edge_eV": 0.8, "share_on_the_guest": 0.3}, "lowest_empty_level": {"over_the_film's_valence_edge_eV": 1.32, "share_on_the_guest": 0.23}}}}}, "charges_with_no_value": {"0": "In r²SCAN an electron lies in the film, away from the guest, in most or all of the cells."}, "run_times": ["the guest's starting places, by geometry alone, 2 runs: 5 s each on 4 vCPUs (AMD EPYC 9755).", "relaxations with a learned potential, and not DFT, 16 runs (106 atoms): 3 to 19 s each on one shared H100.", "relaxations at each charge, in r²SCAN at the searches' cutoff, in our DFT code, 2 runs (106 atoms): 45 to 46 s each on one H100.", "relaxations at each charge, in r²SCAN at the searches' cutoff, in our DFT code, 6 runs (106 atoms): 141 to 565 s each on 4 vCPUs (AMD EPYC 9755).", "single points in r²SCAN, then r²SCAN+rVV10, then PBEsol, with the search for lower states, in our DFT code, 8 runs (105 to 106 atoms): 54 to 400 s each on 8 vCPUs (AMD EPYC, AMD EPYC 9755).", "single points in HSE06, then DD-PBE0, with the search for lower states, in our DFT code, 2 runs (105 atoms): 13 s each on one H200.", "relaxations of the film with the guest taken out, in r²SCAN at the searches' cutoff, in our DFT code, 4 runs (105 atoms): 183 to 308 s each on 4 vCPUs (AMD EPYC 9755).", "single points in r²SCAN, with the search for lower states, in our DFT code, 4 runs (105 atoms): 78 to 103 s each on 8 vCPUs (AMD EPYC 9755).", "single points in HSE06, then DD-PBE0, with the search for lower states, in our DFT code, 4 runs (106 atoms): 15 to 21 s each on one H100.", "single points in HSE06, then DD-PBE0, with the search for lower states, in our DFT code, 2 runs (106 atoms): 256 to 1,385 s each on 16 vCPUs (AMD EPYC 9755).", "the free atom in r²SCAN, in our DFT code (1 atoms): 1,729 s on 8 vCPUs (Intel Xeon).", "the free atom in r²SCAN+rVV10, in our DFT code (1 atoms): 663 s on 8 vCPUs (AMD EPYC).", "the free atom in PBEsol, in our DFT code (1 atoms): 1,357 s on 8 vCPUs (Intel Xeon).", "the free atom in HSE06, in our DFT code (1 atoms): 475 s on 8 vCPUs (Intel Xeon).", "the free atom in DD-PBE0, in our DFT code (1 atoms): 430 s on 8 vCPUs (AMD EPYC 9755).", "the guest's own crystal, relaxed in r²SCAN, in our DFT code (2 atoms): 27 s on 8 vCPUs (AMD EPYC).", "the guest's own crystal, relaxed in r²SCAN+rVV10, in our DFT code (2 atoms): 35 s on 8 vCPUs (Intel Xeon).", "the guest's own crystal, relaxed in PBEsol, in our DFT code (2 atoms): 21 s on 8 vCPUs (Intel Xeon)."]}